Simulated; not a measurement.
{"formula": "NiIn2S4", "space_group": "Imma", "property": "magnetic ground state among collinear orders", "method": {"name": "r²SCAN", "program": "dft", "known_error": "On insulators without a U in our tests, it told rightly whether a magnet has a net moment or is an antiferromagnet in 124 of 135, missed measured ordered moments by 0.4 μB on average, and gave an order to 9 of 22 that really have none. Its competing phases and elements may have used one too. Put on one zero, their energies agreed within 0.13 meV per atom in nine of ten, but about one magnetic run in fifty ended in another state."}, "notes": ["The moments are spins alone, and a site's is that within a sphere whose radius is about 0.4 of its atom's shortest bond.", "A label such as S2 counts that element's sites, in the structure's order."], "caution": "Some of these results are doubtful; see the notes after them.", "values": {"magnetic_order": "antiferromagnetic", "kind_of_order_is_decided_in_this_method": true, "net_moment_μB_per_formula_unit": 0.0, "site_moments_μB": {"Ni": [1.43, -1.43], "S2": [0.04, -0.04]}, "list_of_orders": [{"order": "the ground state's order (spins opposed in all of the Ni–Ni pairs at 3.71 Å and none at 6.47 Å)", "energy_meV_per_magnetic_atom": -32}, {"order": "spins opposed in half of the Ni–Ni pairs at 3.71 Å and half at 6.47 Å", "energy_meV_per_magnetic_atom": -30}, {"order": "spins opposed in none of the Ni–Ni pairs at 3.71 Å and all at 6.47 Å", "energy_meV_per_magnetic_atom": -27}, {"order": "spins opposed in all of the Ni–Ni pairs at 3.71 Å and half at 6.47 Å", "energy_meV_per_magnetic_atom": -23}, {"order": "parallel spins", "energy_meV_per_magnetic_atom": 0}]}, "structure": {"cell": {"a": 7.426, "b": 7.523, "c": 10.489}, "sites": [["Ni", "4c", 0.25, 0.25, 0.25], ["In", "4a", 0, 0, 0], ["In", "4e", 0, 0.25, 0.6332], ["S", "8h", 0, 0.0349, 0.2458], ["S", "8i", 0.2407, 0.25, 0.018]], "relaxed_in": "r²SCAN", "starting_structure": "a calculated one from the Materials Project"}, "ground_state": {"method": "r²SCAN", "program": "dft", "energy_above_hull_meV_per_atom": 0}, "notes_on_the_results": {"notes": ["By their coarse meshes of k-points, the list's energies can be several meV off.", "Spins are opposed in all of the Ni–Ni pairs at 3.71 Å. The spins form alternating (100) layers, 3.7 Å apart.", "This is the lowest state found from ten collinear starts. The list's distances and energies, per Ni, are from rougher runs with fewer k-points, on the structure relaxed from parallel spins. With the two compared states relaxed and with the full k-points, this state lies 34 meV per Ni below parallel spins. The list leaves out further states, from −24 up.", "Without a U, the gap in r²SCAN of a compound with moments on an open d shell can be several times too narrow."]}}